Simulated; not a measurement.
{"formula": "Ti2Au6Zn", "space_group": "C2/m", "property": "optical response and colour of a metal", "method": {"name": "r²SCAN", "program": "dft", "known_error": "In our tests on 21 metals, its reflectance near 633 nm missed the measured one by 4 percentage points in the median, but by 19 to 28 in copper, TiN and AuAl₂, and in an earlier test by 38 in VN."}, "notes": ["The spectrum is that of independent particles, without local fields or spin–orbit coupling. The free electrons' damping isn't calculated, but taken as 0.1 eV. The transitions between bands are smeared by 0.1 eV, and their lifetimes, which would smooth peaks and dips, are left out.", "A reflectance is a flat surface's at normal incidence, and the colour is that of its mirror reflection in daylight. They and ε are means over polarisations. The film is free-standing and has that mean ε, and the sunlight is AM1.5G. The sphere is far smaller than the wavelength, and a value for a range is a mean over photon energy. The dip is the lowest clear local minimum from 390 to 750 nm, and its place is only rough.", "r²SCAN puts the filled d bands of Au too high, so any transitions from them begin too low, in a true metal by some tenths of an eV.", "The lowest plasmon is taken as the first energy at which ε₁ rises through zero with an ε₂ under 2, or under 5 if that zero is sharp. The strongest peak of energy loss can lie far higher. Over 8 eV ε₁ often grazes zero, so the plasmon can be many eV wide, and another zero could have counted. Its energy hasn't been tested against measurement."], "structure": {"cell": {"a": 4.841, "b": 14.732, "c": 4.843, "beta": 119.02}, "sites": [["Ti", "4g", 0, 0.1634, 0], ["Au", "4i", 0.3243, 0, 0.1698], ["Au", "8j", 0.167, 0.3327, 0.3293], ["Zn", "2c", 0, 0, 0.5]], "relaxed_in": "r²SCAN", "starting_structure": "a calculated one from the Alexandria database"}, "values": {"unscreened_plasma_energy_of_free_electrons_eV": 3.15, "least_unscreened_plasma_energy_over_polarisations_eV": 2.76, "polarisation_of_plasmon_and_onset": "in the direction in which the crystal conducts best", "lowest_plasmon_eV": 11.27, "interband_onset_eV": null, "reflectance_percent": {"450 nm": 55, "550 nm": 49, "633 nm": 53, "650 nm": 53}, "permittivity_at_633_nm": {"ε1": 3.5, "ε2": 22}, "dip_in_reflectance": {"wavelength_nm": 550, "reflectance_percent": 49}, "interband_ε2": {"0.5 eV": 52, "0.75 eV": 38, "1 eV": 31, "1.25 eV": 25, "1.5 eV": 26, "2 eV": 21, "3 eV": 13, "5 eV": 11}, "colour_CIELAB": {"L*": 76, "a*": 2, "b*": -3, "C*": 4}, "sunlight_absorbed_by_an_opaque_piece_percent": 46, "daylight_through_a_10_nm_film_percent": 22, "width_of_hyperbolic_range_eV": 0.0, "absorption_of_a_small_sphere_in_water_um2_per_um3": {"400 to 700 nm": 13, "700 to 1350 nm": 4.6}, "mean_interband_ε2_from_800_to_2500_nm": 32}, "ground_state": {"method": "r²SCAN", "program": "dft", "energy_above_hull_meV_per_atom": 39, "magnetic_order": "none"}, "notes_on_the_results": {"notes": ["The free electrons' plasma energy is 3.15 eV (3.8 at 10° from a, 2.8 along b and 2.8 at 39° from c). The plasmon is given for light polarised in the direction in which the crystal conducts best. That polarisation's ε₁ first rises through zero at 0.76 eV, but with an ε₂ of 36 that is too damped to count as a plasmon. The lowest zero that is sharp, or has little loss, is the plasmon at 11.27 eV.", "Up to 8 eV, the mean ε₂ of the transitions between bands has a local peak of 18 at 4.2 eV. For light polarised in the direction in which the crystal conducts best, the ε₂ of the transitions between bands is already over 1 at 0.3 eV, the lowest energy that is looked at, so no onset is given. A clear window, in which it stays under 1 just above the plasmon, is looked for only where the plasmon lies under 5 eV.", "At 633 nm, depending on the polarisation, the reflectance runs from 51 to 54%, a contrast of 3 points.", "Between 0.5 and 5 eV, a small sphere of it in water absorbs with its most prominent peak at 3.04 eV, where its cross-section for each volume is 23 μm² per μm³ and ε is −0.35 + 11i for the polarisation that absorbs most. By 5 eV that cross-section has risen further, to 50. The sphere's plasmon needs ε₁ near −3.5 and a small ε₂.", "From 0.3 eV, the lowest energy that is looked at, to 1.06 eV, ε₁ is negative for one polarisation and positive for another, and that is the widest of several such stretches. But to count as hyperbolic it has to be larger in size than ε₂ in both, and no such range is 0.05 eV wide. Within that stretch it comes nearest at 0.38 eV, where ε is −57 + 65i at 13° from a and 20 + 87i at 42° from c."]}, "run_times": {"this_property": ["r²SCAN single point with independent-particle optics (9 atoms, 405 k-points, 132 bands, k·p interpolation between the k-points): 4.4 min on 4 vCPUs (AMD EPYC)."]}}